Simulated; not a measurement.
{"formula": "Si2BP", "space_group": "I-42d", "property": "surface energy and band edges", "of": {"face": "(1 0 1)", "terminations": ["Si, with P at 0.55 Å beneath it as cut", "P, with Si at 0.77 Å beneath it as cut"]}, "method": {"name": "r²SCAN on a slab, with HSE06 for the band edges that are marked so", "program": "dft", "known_error": "In our tests on ten faces, ionisation energies were on average 0.4 eV off in HSE06 and 0.8 in r²SCAN, and up to 1.1 and 1.7 too low (MgO), and seven faces' affinities 0.3 and 0.4 eV off on average, and up to 0.9 and 1.2; the surface energy is untested."}, "notes": ["The cut breaks 10.9 Si–P (2.29 Å) and 3.6 Si–B (2.01 Å) bonds per nm², for the two new faces together.", "The slab's two sides differ, so its energy and stress are their means, and any pair of numbers is in the order of the terminations.", "The slab is bare and stoichiometric. A learned potential (PET-OMat) chose its cut and starting positions, from which r²SCAN relaxed it, with its middle held. A reconstruction may have been missed."], "caution": "Some of these results are doubtful; see the notes after them.", "structure": {"cell": {"a": 4.966, "c": 9.861}, "sites": [["Si", "8d", 0.2011, 0.25, 0.125], ["B", "4a", 0, 0, 0], ["P", "4b", 0, 0, 0.5]], "relaxed_in": "r²SCAN", "starting_structure": "a calculated one from the Alexandria database", "slab": {"atoms": 40, "thickness_A": 22.2, "surface_cell": {"a": 4.97, "b": 6.05, "gamma": 114.2}}}, "values": {"mean_surface_energy_J_per_m2": 1.78, "ionisation_energy_eV": [4.87, 5.52], "electron_affinity_eV": [4.32, 4.97], "ionisation_energy_hse06_eV": [5.07, 5.77], "electron_affinity_hse06_eV": [4.12, 4.83], "mean_tensile_surface_stress_averaged_over_directions_N_per_m": 2.7, "outer_atoms_move_out_from_slab_middle_A": [{"Si": -0.63}, {"P": -0.01}]}, "ground_state": {"method": "r²SCAN", "program": "dft", "energy_above_hull_meV_per_atom": 38, "magnetic_order": "none"}, "notes_on_the_results": {"notes": ["Relaxing moves Si atoms by up to 1.0 Å, so the values are of a face that has rearranged, and may no longer end as it was cut.", "Another cut of this face gives 1.77 J/m², as the mean of its two sides.", "Another cut of this face gives 1.81 J/m².", "The remaining notes are on the crystal's structure and ground state.", "At its size, the gap in r²SCAN is typically 20 to 40% too narrow, by our tests, and can be under half the real one."]}, "run_times": {"this_property": ["The learned potential PET-OMat, first guess at the structure, which DFT may not use (8 atoms): 8 s on 4 vCPUs (Intel Xeon).", "The learned potential PET-OMat, screening and relaxations of candidate slabs, 3 runs (at most 128 atoms): from 65 s (1 face) to 4.5 min (13 faces) on 16 vCPUs (AMD EPYC), summing to 7.2 min.", "r²SCAN single point, 23 runs: from 9 s (24 atoms, 25 k-points, cell with vacuum) to 4.5 min (80 atoms, 66 k-points, cell with vacuum) on 16 vCPUs, summing to 19 min.", "r²SCAN single point, 6 runs: from 12 s (8 atoms, 252 k-points) to 2.9 min (8 atoms, 1,656 k-points) on 4 vCPUs (Intel Xeon), summing to 4.8 min.", "r²SCAN single point, 5 runs: from 13 s (16 atoms, 144 k-points) to 72 s (32 atoms, 20 k-points, cell with vacuum) on 4 vCPUs, summing to 3.5 min.", "r²SCAN single point (24 atoms, 121 k-points, cell with vacuum): 22 s on 16 vCPUs (AMD EPYC).", "r²SCAN relaxation in a fixed cell (32 atoms, 16 k-points, cell with vacuum, 5 steps): 4 s on one H100 GPU.", "r²SCAN relaxation in a fixed cell (24 atoms, 25 k-points, cell with vacuum, 7 steps): 23 s on 4 vCPUs (AMD EPYC 9R45).", "r²SCAN relaxation in a fixed cell, 2 runs (cell with vacuum): 32 s (48 atoms, 10 k-points, 6 steps) and 52 s (24 atoms, 64 k-points, 3 steps) on 16 vCPUs (Intel Xeon).", "r²SCAN relaxation in a fixed cell, 10 runs (cell with vacuum): from 29 s (80 atoms, 10 k-points, 5 steps) to 76 s (40 atoms, 64 k-points, 7 steps) on 16 vCPUs, summing to 6.9 min.", "r²SCAN single point with band energies, 5 runs (cell with vacuum): from 19 s (48 atoms, 20 k-points, bands at 16 k-points) to 2.3 min (80 atoms, 20 k-points, bands at 17 k-points) on 16 vCPUs, summing to 5.4 min.", "r²SCAN single point with band energies (8 atoms, 147 k-points, bands at 1 k-point): 8 s on 4 vCPUs (Intel Xeon).", "HSE06 single point with band energies (8 atoms, 147 k-points, bands at 2 k-points): 11 s on 16 vCPUs (AMD EPYC).", "HSE06 single point, 6 runs (cell with vacuum): from 16 s (24 atoms, 12 k-points) to 90 s (48 atoms, 8 k-points) on 16 vCPUs, summing to 5.1 min.", "Together these used 13 vCPU-hours and 4 s of an H100.", "These runs were for 6 cuts of its faces together."]}}